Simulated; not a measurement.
{"series": "Scattering at PtAl2(110), under a thin layer or a sheet", "what_changes": "the layer", "about": "These values are gathered from the members' own records, and the series may have further members that aren't given here. A pair of members is compared in the methods that have both. The methods disagree on it if two put it in opposite orders, each by more than any stated margin, and it's otherwise too close to tell if one is within that margin. Signs are counted likewise. A percentage is null where the mean size is within the margin. Agreement between methods doesn't show that they're right.", "quantities": [{"quantity": "drift_lost", "methods_and_checks": ["Plane-wave PAW DFT in the DFT code gave the probabilities with which the face reflects each Bloch state at the Fermi level of a half-infinite crystal into each other one. Boltzmann's equation then gave what that costs a current along the face, with the crystal's own band velocities and one mean free path for all states. Nothing is fitted. Structures were relaxed in r²SCAN (with rVV10 under a sheet), in cells about 1 nm wide, but for steps and ordered layers. A learned potential first relaxed any defects and roughness, and annealed or melted any cover that was laid at random, which may have ordered. All methods share those structures. Faces and their endings were chosen by their geometry, and not by their energies. drift_lost is 0 for a face that keeps every electron's velocity along it, and 1 for a diffuse one, and it passes 1 where electrons are turned back. One minus it is the specularity that gives a thick film the same resistivity under Fuchs' boundary condition on this crystal's own Fermi surface. That isn't the one that the free-electron formula would fit, nor the share that keeps its wavevector. The added resistivity times the thickness is for one such face on a film that is much thicker than the mean free path, and doesn't depend on that path. Both are means over the current's directions in the face, unless one is named. A point defect's cross-section is the rise in drift_lost over the flat bare face's, times the area for each defect. The atoms are frozen. Left out are roughness on scales beyond the cell, any conduction by surface states or by a covering layer itself, collisions while an electron lingers at the face, and a thin film's own quantised bands. This method missed its lab check. The main method differed from 14 measured rises in resistivity of thin single-crystal films, of 6 elemental metals, by a factor of 1.8 on average (all too low), with a guessed roughness or cover and the other face diffuse. In the one magnet it was over fourfold too low. It differed from 12 measured effects of covering or roughening a face by a factor of 2.0 on average, and on differences between one metal's covers did hardly better than predicting none. Nearly all of those measurements are from one laboratory. No compound has a firm check. Earlier calculations of scattering at faces missed too. For adsorbates in eight small cells, a cutoff of 570 eV, a thicker slab and a denser self-consistent mesh each moved drift_lost by at most 1.5%, four times the summed k-points by at most 3% (but one bare face's by 7%), and a deeper and finer relaxation by at most 6%. Cells 1.5 times as wide moved it by at most 3% for four rough faces and by +13% for an oxidised one, and raised four lone adsorbates' cross-sections by 0 to 23%. A smearing of 0.2 eV can itself change a face's reflections. Quantum wave packets, in tight-binding models fitted to DFT, were run on wide unrelaxed films 4 to 10 nm thick, with a lifetime of 15 fs. Their rise over the bulk's resistivity was the following multiple of this model's for the same finite film: 1.07 to 1.4 for rough Cu(111) and Cu(100), 1.4 to 1.6 for rough Rh(111), 1.6 to 2.4 for rough Mo(100), 0.8 to 0.9 for flat Cu(111), 1.2 to 1.3 for flat Rh(111), and 1.6 to 1.9 for flat Mo(100). On flat Cu(100) they gave a rise of 2 to 4%, where this model gives under 0.5%."], "members": [{"member": "flat and bare", "r²SCAN": 0.364, "PBEsol": 0.358, "LAK": 0.356, "PBEsol+SOC": 0.342}, {"member": "a thin quenched layer of Al2O3", "note": "Its two samples' drift_lost differs by 0.05.", "r²SCAN": 0.897, "PBEsol": 0.893, "LAK": 0.891, "PBEsol+SOC": 0.873}, {"member": "a thin quenched layer of TiN", "note": "So thin a layer of TiN can crystallise as it cools, and its scattering then hangs on how its count of atoms fits the cell. Here one sample formed planes, of 2+32+32 atoms.", "r²SCAN": 0.883, "PBEsol": 0.886, "LAK": 0.877, "PBEsol+SOC": 0.878}], "agreement": {"margin": 0.02, "all methods": {"on_each_member's_sign": {"agree": 3, "disagree": 0}, "on_each_pair's_order": {"agree": 2, "disagree": 0, "too_close_to_tell": 1}}, "PBEsol against r²SCAN": {"on_each_member's_sign": {"agree": 3, "disagree": 0}, "on_each_pair's_order": {"agree": 2, "disagree": 0, "too_close_to_tell": 1}, "mean_difference": -0.00233, "mean_absolute_difference_as_percent_of_the_mean_size": 0.6, "mean_absolute_difference_in_changes_between_members_as_percent_of_their_mean_size": 1.7}, "LAK against r²SCAN": {"on_each_member's_sign": {"agree": 3, "disagree": 0}, "on_each_pair's_order": {"agree": 2, "disagree": 0, "too_close_to_tell": 1}, "mean_difference": -0.00667, "mean_absolute_difference_as_percent_of_the_mean_size": 0.9, "mean_absolute_difference_in_changes_between_members_as_percent_of_their_mean_size": 0.4}, "PBEsol+SOC against r²SCAN": {"on_each_member's_sign": {"agree": 3, "disagree": 0}, "on_each_pair's_order": {"agree": 2, "disagree": 0, "too_close_to_tell": 1}, "mean_difference": -0.017, "mean_absolute_difference_as_percent_of_the_mean_size": 2.4, "mean_absolute_difference_in_changes_between_members_as_percent_of_their_mean_size": 3.6}}}]}